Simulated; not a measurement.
{"material": "amorphous SiO₂/largely crystalline HfO₂ with an oxide layer of 50% Mo and 50% P", "family": "dipole layers between amorphous silica and largely crystalline hafnia", "design": {"dopant": "Mo", "codopant": "P", "share": 50}, "added_cations_1e14_per_cm2": {"Mo": 3.63, "P": 3.63}, "method": "Learned potentials made this structure. NEP89 quenched the two films, and PET-MAD relaxed them, and then, with every mass set to 25 u, melted the middle of the stack at 5000 K, held it at 3200 K for 4.5 ps, cooled it to 1400 K in 9 ps and then to 100 K, and relaxed it. r²SCAN at 500 eV (PAW, Γ point, dipole correction) then relaxed it for up to 12 steps, towards 0.12 eV/Å. Atoms tagged 0 stayed where the potentials put them, and those tagged 2 moved as one body. The undoped stacks' and crystalline oxides' values were calculated beforehand in the DFT code, with the same PAW files. A threshold shift is the vacuum step of a blank, which is the same stack with a layer of HfO₂, less this stack's. In trials with P alone, no chain of bonds joined the silica to the hafnia in 3 of 16 cells. The shift of such a cell is that of two separate faces with the oxide between them, and not of a bonded gate stack.", "check_against_measurements": "This method missed its check: for six elements, differences between mean shifts were 0.32 V off, where 0.25 was allowed and predicting no change gives 0.44. That supports a large change's direction, and not its size. The other quantities are unchecked. No measured shift was compared for Mo. No measured shift was compared for P.", "limits": "There is no silicon channel, gate metal or fixed charge, and the layer was put at the interface by hand. The potentials have no explicit long-range electrostatics. PET-MAD's energies favour large dipoles more than r²SCAN's do, so it probably exaggerates differences between layers. The slab's free faces can set its gap. The melt's height is fixed by an assumed volume for each oxide, which the added thickness mostly repeats.", "note": "This is one small glass. Its step scatters from glass to glass by 0.6 to 1.2 V, depending on the layer, so only the mean of many is a prediction. A state's shares are as the DFT code divides it among the atoms, and another division would give other shares.", "zero_of_the_shifts": "The blank only adds HfO₂ to HfO₂, which should shift nothing, yet its vacuum step lies 0.26 ± 0.05 V from that of the stack with no layer, for an unknown cause. So the zero of these shifts is unsure by about that much, and those from the blank were mostly more negative than the measured ones.", "threshold_shift_of_all_cells_V": {"mean": -0.335, "standard_error": 0.084, "cells": 124, "mean_from_the_stack_with_no_layer": -0.061}, "r2SCAN": {"vacuum_step_hafnia_less_silica_eV": -2.14, "slab_gap_eV": 2.441, "highest_filled_state_shares": {"Si": 0.0, "O": 0.94, "Hf": 0.05, "Mo": 0.01, "P": 0.0}, "lowest_empty_state_shares": {"Si": 0.0, "O": 0.38, "Hf": 0.05, "Mo": 0.58, "P": 0.0}, "threshold_shift_V": 0.596, "largest_force_left_eV_per_angstrom": 1.146, "dopants": {"Mo": {"effective_coordination_number": 4.14, "oxygen_bond_angstrom": 1.81, "share_of_its_oxygens_on_Si": 0.0, "share_of_its_oxygens_on_Hf": 0.72}, "P": {"effective_coordination_number": 3.82, "oxygen_bond_angstrom": 1.536, "share_of_its_oxygens_on_Si": 0.15, "share_of_its_oxygens_on_Hf": 0.46}}, "Si_O_Si_bridges": 47, "oxygens_on_one_Si": 2, "O_O_bonds": 0}, "structure_from_the_learned_potentials": {"cell_angstrom": [10.5, 10.5, 31.0], "elements": "Si O Si Si Si O O O O Si O O Si O O O O O Si O O Si O O Si Si O Si O Si O O O O Si O O Si O Si O O O Si Si O Si Si Si O Si O O O Si O O O O O O O O Si O O O O O Si O O Hf O Hf O O O O O O Hf O O O Hf Hf O Hf O O Hf Hf Hf O O Hf O Hf O O Hf Hf Hf O Hf O O O Hf O O Hf Hf Hf O O O O O O Hf O O Hf O O O O O O O O O O Hf O O Hf Hf O O O O O Mo O O P P O O O O Mo O O O O O O O O P O Mo O O O O O Mo O P", "tags": "000010011100010000011100110110011101101110000110110000111001101111001000221212122212212122222111211121122122221122122121122111222221111112111111111111111111111111111111111111", "positions_angstrom": [[8.664, 9.329, 6.459], [10.185, 8.838, 6.398], [7.684, 6.596, 6.312], [7.259, 2.282, 8.738], [7.563, 8.879, 11.836], [2.057, 10.131, 6.38], [5.978, 1.662, 7.944], [2.976, 5.231, 11.21], [4.425, 7.502, 12.092], [2.819, 2.398, 9.293], [9.453, 3.037, 5.465], [3.985, 9.291, 7.855], [4.941, 5.082, 6.485], [10.057, 10.294, 9.671], [10.035, 4.465, 7.714], [1.264, 8.725, 8.444], [8.048, 9.364, 7.979], [1.68, 3.224, 8.511], [7.469, 8.053, 8.778], [3.679, 10.012, 12.771], [3.599, 7.29, 9.685], [2.108, 10.094, 12.431], [6.226, 5.941, 5.969], [8.746, 0.332, 5.848], [5.315, 4.379, 9.408], [4.075, 6.373, 10.957], [8.416, 2.32, 7.622], [9.115, 0.656, 10.686], [4.198, 3.208, 9.544], [5.539, 1.998, 6.398], [4.389, 0.881, 6.128], [1.166, 6.217, 12.562], [0.192, 8.002, 10.881], [7.835, 1.33, 9.942], [3.386, 0.126, 7.169], [2.193, 2.043, 10.719], [0.589, 4.966, 10.177], [2.026, 5.938, 6.332], [8.638, 10.097, 11.86], [4.719, 9.118, 11.945], [6.79, 3.708, 9.314], [6.88, 1.986, 5.476], [7.811, 8.13, 5.711], [4.512, 8.522, 9.156], [0.859, 4.606, 8.628], [1.445, 0.98, 12.911], [1.044, 2.134, 11.85], [1.22, 8.806, 6.822], [1.422, 4.985, 11.583], [5.377, 5.469, 10.602], [9.922, 4.499, 6.085], [8.8, 5.603, 5.69], [1.813, 5.718, 7.933], [5.887, 7.891, 8.638], [0.536, 7.667, 12.446], [10.038, 1.818, 11.321], [6.203, 9.546, 12.369], [4.932, 5.23, 8.089], [3.539, 5.602, 5.867], [1.913, 9.872, 10.808], [6.842, 8.997, 17.864], [0.9, 5.006, 5.569], [4.706, 9.542, 10.376], [0.741, 9.204, 9.902], [7.729, 8.212, 10.362], [9.754, 7.539, 13.447], [4.967, 3.49, 6.174], [1.839, 7.519, 6.079], [1.405, 8.819, 13.117], [8.409, 1.913, 6.051], [7.998, 6.759, 7.926], [3.024, 1.074, 8.413], [6.215, 5.313, 24.009], [7.327, 3.563, 23.719], [4.977, 0.2, 21.355], [10.048, 0.061, 23.521], [3.562, 5.446, 21.372], [7.658, 1.814, 25.533], [0.153, 4.712, 19.491], [4.849, 1.811, 25.485], [10.047, 3.556, 23.517], [3.551, 0.06, 25.108], [5.498, 3.33, 19.849], [2.079, 0.06, 23.716], [7.329, 0.065, 23.719], [4.722, 8.859, 18.633], [0.964, 1.81, 23.998], [6.055, 5.163, 21.817], [0.965, 8.81, 24.001], [2.407, 8.812, 25.53], [2.406, 1.813, 25.524], [8.803, 3.561, 25.106], [0.965, 5.309, 23.999], [10.386, 3.534, 21.313], [7.313, 5.139, 19.013], [5.114, 3.306, 16.169], [6.216, 8.815, 24.007], [5.787, 10.387, 19.606], [9.871, 6.847, 21.406], [0.898, 7.216, 20.04], [4.799, 0.063, 23.525], [7.578, 7.089, 18.544], [4.28, 3.499, 21.436], [8.802, 0.063, 25.108], [7.66, 5.312, 25.535], [2.019, 1.588, 19.893], [10.101, 1.812, 25.477], [4.85, 5.312, 25.483], [2.077, 7.06, 23.717], [6.213, 1.814, 24.008], [5.686, 8.804, 21.909], [0.894, 1.794, 21.975], [3.552, 7.06, 25.109], [3.549, 3.56, 25.108], [9.848, 0.506, 21.278], [10.046, 7.06, 23.517], [4.849, 8.81, 25.48], [2.755, 8.789, 21.968], [2.406, 5.31, 25.529], [10.142, 3.599, 16.962], [8.74, 2.272, 21.589], [8.805, 7.061, 25.109], [7.659, 8.817, 25.534], [2.486, 3.564, 20.18], [2.135, 5.574, 19.906], [3.5, 1.629, 21.393], [4.798, 7.061, 23.524], [10.101, 5.309, 25.474], [4.798, 3.561, 23.525], [2.078, 3.562, 23.712], [10.101, 8.806, 25.477], [7.607, 4.333, 16.458], [0.907, 10.328, 20.078], [0.217, 8.811, 21.805], [1.885, 8.956, 18.158], [4.987, 6.935, 21.349], [0.082, 2.099, 19.814], [7.327, 7.064, 23.724], [6.228, 3.566, 17.939], [7.346, 3.631, 20.895], [6.032, 1.965, 21.875], [8.904, 0.159, 17.303], [2.439, 5.673, 17.906], [8.407, 0.091, 19.961], [3.4, 10.063, 19.9], [9.35, 4.415, 18.182], [3.403, 7.495, 19.899], [0.872, 5.332, 21.843], [3.804, 5.926, 17.252], [7.196, 5.568, 15.639], [5.848, 7.35, 19.586], [8.815, 4.953, 21.404], [1.71, 10.221, 15.565], [1.099, 3.639, 12.409], [7.562, 0.173, 18.323], [4.829, 5.105, 18.013], [8.609, 7.576, 20.147], [8.2, 3.029, 19.012], [8.329, 5.949, 14.644], [2.196, 1.407, 17.912], [4.206, 10.046, 17.029], [3.72, 5.374, 15.771], [5.992, 5.17, 14.722], [4.656, 4.252, 15.065], [7.488, 7.565, 12.858], [1.902, 8.787, 20.481], [6.887, 6.734, 16.52], [9.287, 6.136, 17.678], [8.824, 5.457, 12.203], [6.571, 1.548, 17.708], [4.168, 7.386, 17.2], [2.421, 10.287, 17.087], [4.068, 3.784, 13.829], [8.6, 6.517, 13.172]]}, "structure_after_r2SCAN": {"cell_angstrom": [10.5, 10.5, 31.0], "elements": "Si O Si Si Si O O O O Si O O Si O O O O O Si O O Si O O Si Si O Si O Si O O O O Si O O Si O Si O O O Si Si O Si Si Si O Si O O O Si O O O O O O O O Si O O O O O Si O O Hf O Hf O O O O O O Hf O O O Hf Hf O Hf O O Hf Hf Hf O O Hf O Hf O O Hf Hf Hf O Hf O O O Hf O O Hf Hf Hf O O O O O O Hf O O Hf O O O O O O O O O O Hf O O Hf Hf O O O O O Mo O O P P O O O O Mo O O O O O O O O P O Mo O O O O O Mo O P", "tags": "000010011100010000011100110110011101101110000110110000111001101111001000221212122212212122222111211121122122221122122121122111222221111112111111111111111111111111111111111111", "positions_angstrom": [[8.664, 9.329, 6.459], [10.185, 8.838, 6.398], [7.684, 6.596, 6.312], [7.259, 2.282, 8.738], [7.613, 9.019, 11.786], [2.057, 10.131, 6.38], [5.978, 1.662, 7.944], [2.943, 5.411, 11.418], [4.556, 7.613, 12.076], [2.821, 2.397, 9.289], [9.453, 3.037, 5.465], [3.985, 9.291, 7.855], [4.941, 5.082, 6.485], [10.111, 10.368, 9.63], [10.035, 4.465, 7.714], [1.264, 8.725, 8.444], [8.048, 9.364, 7.979], [1.68, 3.224, 8.511], [7.469, 8.053, 8.778], [3.728, 10.109, 12.725], [3.601, 7.306, 9.722], [2.157, 10.093, 12.381], [6.226, 5.941, 5.969], [8.746, 0.332, 5.848], [5.303, 4.39, 9.413], [4.103, 6.44, 11.019], [8.416, 2.32, 7.622], [9.17, 0.73, 10.645], [4.177, 3.233, 9.561], [5.539, 1.998, 6.398], [4.389, 0.881, 6.128], [0.832, 6.184, 12.575], [0.15, 8.084, 10.917], [7.85, 1.347, 9.938], [3.386, 0.126, 7.169], [2.227, 2.028, 10.728], [0.624, 4.951, 10.194], [2.026, 5.938, 6.332], [8.74, 10.176, 11.83], [4.787, 9.234, 11.891], [6.776, 3.708, 9.316], [6.88, 1.986, 5.476], [7.811, 8.13, 5.711], [4.512, 8.522, 9.156], [0.859, 4.606, 8.628], [1.417, 0.938, 12.877], [1.073, 2.145, 11.844], [1.22, 8.806, 6.822], [1.395, 5.018, 11.638], [5.34, 5.464, 10.626], [9.922, 4.499, 6.085], [8.8, 5.603, 5.69], [1.813, 5.718, 7.933], [5.887, 7.891, 8.638], [0.49, 7.725, 12.48], [10.075, 1.912, 11.265], [6.26, 9.75, 12.248], [4.932, 5.23, 8.089], [3.539, 5.602, 5.867], [1.954, 9.865, 10.771], [6.528, 10.512, 18.475], [0.9, 5.006, 5.569], [4.701, 9.602, 10.32], [0.747, 9.235, 9.89], [7.749, 8.256, 10.359], [9.796, 7.845, 13.601], [4.967, 3.49, 6.174], [1.839, 7.519, 6.079], [1.552, 8.767, 13.075], [8.409, 1.913, 6.051], [7.998, 6.759, 7.926], [3.024, 1.074, 8.413], [5.869, 6.919, 24.644], [6.981, 5.169, 24.353], [4.645, 1.779, 21.976], [9.702, 1.667, 24.156], [3.233, 7.036, 21.982], [7.311, 3.42, 26.167], [-0.16, 6.298, 20.139], [4.502, 3.417, 26.119], [9.701, 5.162, 24.152], [3.205, 1.666, 25.742], [5.176, 4.893, 20.482], [1.732, 1.666, 24.35], [6.982, 1.671, 24.354], [4.388, 10.409, 19.264], [0.617, 3.416, 24.633], [5.716, 6.756, 22.452], [0.619, 10.416, 24.635], [2.06, 10.418, 26.165], [2.06, 3.419, 26.158], [8.457, 5.167, 25.74], [0.619, 6.915, 24.634], [10.061, 5.137, 21.956], [6.989, 6.669, 19.655], [4.782, 4.793, 16.84], [5.87, 10.421, 24.642], [5.481, 11.912, 20.244], [9.554, 8.431, 22.015], [0.6, 8.813, 20.678], [4.453, 1.669, 24.159], [7.244, 8.594, 19.142], [3.952, 5.086, 22.063], [8.456, 1.669, 25.742], [7.313, 6.918, 26.17], [1.707, 3.199, 20.499], [9.754, 3.418, 26.112], [4.503, 6.918, 26.118], [1.731, 8.666, 24.352], [5.866, 3.42, 24.643], [5.368, 10.399, 22.548], [0.569, 3.404, 22.61], [3.205, 8.666, 25.744], [3.203, 5.166, 25.742], [9.514, 2.124, 21.901], [9.7, 8.666, 24.152], [4.503, 10.416, 26.115], [2.468, 10.373, 22.586], [2.06, 6.916, 26.164], [9.894, 5.146, 17.614], [8.415, 3.869, 22.224], [8.459, 8.667, 25.743], [7.313, 10.423, 26.169], [2.194, 5.156, 20.782], [1.823, 7.157, 20.509], [3.171, 3.216, 22.011], [4.452, 8.667, 24.159], [9.755, 6.915, 26.108], [4.452, 5.167, 24.16], [1.732, 5.168, 24.347], [9.755, 10.412, 26.111], [7.331, 5.751, 17.141], [0.598, 11.937, 20.72], [-0.072, 10.399, 22.423], [1.609, 10.519, 18.817], [4.639, 8.536, 21.984], [-0.237, 3.704, 20.453], [6.981, 8.67, 24.359], [5.915, 5.056, 18.586], [7.023, 5.23, 21.534], [5.692, 3.566, 22.512], [8.636, 1.643, 17.991], [2.182, 7.226, 18.517], [8.087, 1.615, 20.623], [3.09, 11.65, 20.542], [9.049, 5.936, 18.814], [3.09, 9.094, 20.528], [0.55, 6.934, 22.477], [3.551, 7.465, 17.862], [6.963, 6.956, 16.253], [5.535, 8.908, 20.232], [8.49, 6.553, 22.033], [1.437, 11.715, 16.184], [1.18, 3.633, 12.438], [7.264, 1.667, 18.964], [4.576, 6.653, 18.626], [8.319, 9.109, 20.71], [7.888, 4.573, 19.661], [8.133, 7.271, 15.288], [1.886, 2.968, 18.519], [3.904, 11.609, 17.66], [3.484, 6.913, 16.38], [5.755, 6.551, 15.345], [4.37, 5.725, 15.707], [7.534, 7.807, 12.888], [1.574, 10.395, 21.114], [6.659, 8.161, 17.085], [8.981, 7.65, 18.305], [8.59, 5.507, 13.402], [6.283, 3.039, 18.342], [3.918, 8.927, 17.817], [2.121, 11.84, 17.711], [3.751, 5.241, 14.495], [8.528, 6.933, 13.72]]}, "run_times": ["melt and quench of 2 cells with the learned potential PET-MAD, 64 runs (174 atoms): 2,265 to 5,448 s each on 4 vCPUs (AMD EPYC, Intel Xeon).", "r²SCAN relaxation, 127 runs (174 atoms): 117 to 1,138 s each on 16 vCPUs (AMD EPYC, Intel Xeon).", "HSE06 single point, 4 runs (174 atoms): 547 to 857 s each on 16 vCPUs (AMD EPYC)."]}